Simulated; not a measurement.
{"formula": "Al2O3", "space_group": "P-31c", "property": "elastic stiffness", "method": {"name": "r²SCAN, from the stresses under strains of about 1% with the atoms relaxed, at 0 K", "program": "dft", "known_error": "In our tests of r²SCAN on semiconductors and insulators without moments, the bulk modulus was typically 6% from the measured one (167 crystals), and the shear modulus 4%, mostly too high (57)."}, "notes": ["The constants are the independent ones, in Voigt's notation, with x along a and y in the plane of a and b.", "The first three moduli are a polycrystal's, as Hill's means of Reuss's and Voigt's bounds, and they give the sound speeds and the Debye temperature. The hydrostatic bulk modulus is a single crystal's, in the limit of zero pressure. The minimum conductivity is Cahill's estimate of what vibrations alone would carry in the same solid fully disordered, at high temperature, and isn't the crystal's.", "An elastically stable crystal can still have unstable vibrations.", "The remaining notes are on the crystal's structure and ground state.", "The gap in r²SCAN is typically 20 to 30% too narrow, by our tests."], "values": {"bulk_modulus_GPa": 209, "shear_modulus_GPa": 140, "young_modulus_GPa": 344, "poisson_ratio": 0.23, "elastically_stable": true, "elastic_constants_GPa": {"C11": 488, "C12": 133, "C13": 71.3, "C33": 381, "C44": 97.7, "C15": -5.1}, "density_g_per_cm3": 3.78, "hydrostatic_bulk_modulus_GPa": 206, "bulk_modulus_bounds_GPa": [206, 212], "shear_modulus_bounds_GPa": [134, 147], "universal_anisotropy_index": 0.52, "bulk_over_shear_modulus": 1.49, "young_moduli_along_x_y_z_GPa": [445, 445, 365], "linear_compressibilities_along_x_y_z_per_TPa": [1.37, 1.37, 2.11], "longitudinal_sound_speed_km_per_s": 10.2, "transverse_sound_speed_km_per_s": 6.09, "mean_sound_speed_km_per_s": 6.74, "debye_temperature_K": 967, "minimum_lattice_thermal_conductivity_W_per_m_K": 2.9}, "measured": ["Measured on Al2O3 (phase not stated): Debye temperature 1030 K (calorimetric, from low-temperature heat capacity).", "Measured on Al2O3 (R-3c): Debye temperature 1035 K (calorimetric, low-temperature heat capacity).", "Measured on Al2O3 (phase not stated): Debye temperature 980 K.", "Measured on Al2O3 (α (corundum), R-3c): Poisson's ratio 0.21 (ceramic, 99.5% pure alumina).", "Measured on Al2O3 (R-3c): Poisson's ratio 0.24 (cutting-tool ceramic).", "Measured on Al2O3 (phase not stated): Poisson's ratio 0.23 (ceramic, high-density).", "Measured on Al2O3 (phase not stated): Young's modulus 370 GPa (ceramic).", "Measured on Al2O3 (phase not stated): Young's modulus 380 GPa (whisker).", "Measured on Al2O3 (phase not stated): Young's modulus 386 GPa (ceramic, 99.9% alumina).", "Measured on Al2O3 (R-3c): bulk modulus 252 GPa (300 K, isothermal, isotropic average from single-crystal moduli).", "Measured on Al2O3 (phase not stated): bulk modulus 243 GPa (ceramic).", "Measured on Al2O3 (phase not stated): bulk modulus 252.1 GPa (adiabatic, ultrasonic).", "Measured on Al2O3 (phase not stated): density 3.99 g/cm³ (298 K).", "Measured on Al2O3 (phase not stated): density 3.98 g/cm³ (single crystal, whisker).", "Measured on Al2O3 (phase not stated): density 3.97 g/cm³ (298 K, fibers).", "Measured on Al2O3 (phase not stated): longitudinal speed of sound 10.84 km/s (293 K).", "Measured on Al2O3 (phase not stated): longitudinal speed of sound 10.85 km/s (298 K).", "Measured on Al2O3 (corundum, R-3c): longitudinal speed of sound 10.845 km/s (polycrystal, 298 K, ultrasonic interferometry).", "Measured on Al2O3 (R-3c): shear modulus 162 GPa (isotropic average).", "Measured on Al2O3 (R-3c): shear modulus 160 GPa (ceramic, density 3.9 g/cm3).", "Measured on Al2O3 (R-3c): shear modulus 163.2 GPa (295 K, Voigt-Reuss-Hill average of measured elastic constants).", "Measured on Al2O3 (phase not stated): transverse speed of sound 6.373 km/s (polycrystal, 298 K, ultrasonic).", "Measured on Al2O3 (R-3c): transverse speed of sound 6.35 km/s (Voigt-Reuss-Hill average of measured elastic constants).", "Measured on Al2O3 (corundum, R-3c): transverse speed of sound 6.37 km/s."], "structure": {"cell": {"a": 4.798, "c": 8.977}, "sites": [["Al", "2b", 0, 0, 0], ["Al", "2c", "1/3", "2/3", 0.25], ["Al", "4f", "1/3", "2/3", 0.5372], ["O", "12i", 0.0315, 0.3551, 0.112]], "relaxed_in": "r²SCAN", "starting_structure": "a calculated one from the Alexandria database"}, "ground_state": {"method": "r²SCAN", "program": "dft", "energy_above_hull_meV_per_atom": 86, "magnetic_order": "none"}, "notes_on_the_results": {"notes": ["The remaining notes are on the crystal's structure and ground state.", "The crystal lies 86 meV per atom above another structure of this formula, a measured one (COD 2300448) in space group R-3c."]}, "run_times": {"this_property": ["r²SCAN relaxation in a fixed cell for the elastic constants, 4 runs (20 atoms, 144 k-points, 4 steps): 13 to 25 s each on 16 vCPUs (Intel Xeon), summing to 74 s."]}}